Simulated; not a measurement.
{"formula": "SrCaIn2Br6", "space_group": "R3", "property": "effective masses", "method": {"name": "r²SCAN+rVV10 without spin–orbit coupling or phonons, as the bare bands' conductivity masses, averaged over each edge's carriers at 300 K", "program": "The DFT code and BoltzTraP2 26.3.1", "known_error": "We have no test on bands as narrow as its holes', whose masses depend strongly on the functional, and whose real carriers often hop as small polarons, while in our tests the electrons' masses of 12 semiconductors were 8% off HSE06's."}, "notes": ["A carrier's mass is the harmonic mean over directions.", "The distance to the next band is the least at one k-point, among the states within 0.1 eV of the edge.", "Spin–orbit coupling on its heavy atoms can change the masses markedly.", "Coordinates of k are in the reciprocal axes of the conventional cell.", "The remaining notes are on the crystal's structure and ground state.", "The gap of a halide in r²SCAN+rVV10 is typically 25 to 35% too narrow, by our tests."], "values": {"electron_mass_mₑ": 1.3, "electron_masses_by_direction_mₑ": {"in the ab plane": 1.8, "along c": 0.78}, "electron_density_of_states_mass_mₑ": 3.0, "effective_density_of_conduction_states_at_300_K_per_cm3": 1.3e+20, "conduction_bottom_at": "zone-boundary point k = (0, 0.5, 1)", "distance_to_the_next_conduction_band_eV": 0.04, "hole_mass_mₑ": 4.3, "hole_masses_by_direction_mₑ": {"in the ab plane": 4.0, "along c": 5.1}, "hole_density_of_states_mass_mₑ": 5.8, "effective_density_of_valence_states_at_300_K_per_cm3": 3.5e+20, "valence_top_at": "near k = (0, 0, 1)", "distance_to_the_next_valence_band_eV": 0.03}, "structure": {"cell": {"a": 8.011, "c": 19.342}, "sites": [["Sr", "3a", 0, 0, 0], ["Ca", "3a", 0, 0, 0.498], ["In", "3a", 0, 0, 0.28], ["In", "3a", 0, 0, 0.7812], ["Br", "9b", 0.0743, 0.3427, 0.5694], ["Br", "9b", 0.0798, 0.7153, 0.0708]], "relaxed_in": "r²SCAN+rVV10", "starting_structure": "a calculated one from the Alexandria database"}, "ground_state": {"method": "r²SCAN+rVV10", "program": "dft", "energy_above_hull_meV_per_atom": 55, "magnetic_order": "none"}, "run_times": {"this_property": ["r²SCAN+rVV10 single point with band energies, 2 runs (10 atoms, 3×3×3 k-mesh): 8 s (bands at 1 k-point) and 21 s (bands at 30 k-points) on 4 vCPUs (Intel Xeon).", "r²SCAN+rVV10 single point with band energies, 4 runs (10 atoms, 3×3×3 k-mesh): from 11 s (bands at 259 k-points) to 29 s (bands at 320 k-points) on 16 vCPUs, summing to 80 s.", "BoltzTraP2, band interpolation and Boltzmann transport (10 atoms, 5 bands, 481 irreducible k-points): 5 s on 4 vCPUs (Intel Xeon).", "Together these used 24 vCPU-minutes."]}}